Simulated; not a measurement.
{"formula": "Y0.5Mg0.5B2", "space_group": "P6/mmm", "property": "random alloy", "of": {"alloy": "Y1-xMgxB2", "x": 0.5}, "method": {"name": "r²SCAN on a special quasirandom cell of 60 atoms, at 0 K and without the entropy of mixing", "program": "The DFT code, and icet 4.0 for the arrangement", "known_error": "We have no test on such alloys, and in our tests on eight alloys of two metals, the mixing energy missed the measured or fitted one by 17 meV per atom on average, and by 48 in Cu–Au."}, "notes": ["Neither end member was found to have moments, and the cell was calculated without spin.", "The distances are means over each shared site's 12 nearest atoms."], "values": {"mixing_energy_meV_per_atom": 27.8, "interaction_parameter_eV_per_shared_site": 0.334, "formation_energy_eV_per_atom": -0.378, "density_g_per_cm3": 3.94, "volume_Å3_per_atom": 10.98, "volume_above_vegards_law_percent": 1.7, "mean_nearest_neighbour_distances_Å": {"Y–B": 2.64, "Mg–B": 2.61}}, "structure": {"cell": {"a": 3.188, "c": 3.743}, "sites": [[{"Y": 0.5, "Mg": 0.5}, "1a", 0, 0, 0], ["B", "2d", "1/3", "2/3", 0.5]], "relaxed_in": "r²SCAN", "starting_structure": "one between the relaxed YB2 and MgB2, both begun in the structure of YB2, which is a measured one from the Crystallography Open Database"}, "ground_state": {"method": "r²SCAN", "program": "dft", "energy_above_hull_meV_per_atom": 172}, "notes_on_the_results": {"notes": ["Among measured and predicted phases the hull is of YB4 (P4/mbm) and Mg, and lies 144 meV per atom below the end members in this structure, from which the mixing energy is taken.", "The mixing energy takes the end members on the cell's own k-points, and would be 27.7 meV per atom with them on their usual meshes. In our tests on small cells of metals, the k-points left errors of up to 4 meV per atom in the mixing energy.", "The structure is the supercell's average, in YB2's symmetry, and the atoms lie up to 0.09 Å from its sites. A learned potential took the relaxation's first steps, and DFT finished it.", "The formation energy is relative to hcp Mg, hcp Y (ferromagnetic in r²SCAN, unlike the real metal; the moments lower that metal by about 40 meV per Y atom) and α-rhombohedral B."]}, "run_times": {"this_property": ["r²SCAN single point, 5 runs (3 atoms): from 3 s (294 k-points, spin-polarised) to 21 s (3,600 k-points) on 4 vCPUs (AMD EPYC), summing to 33 s.", "r²SCAN relaxation, 2 runs (3 atoms): 4 s (1,210 k-points, 5 steps) and 7 s (6,800 k-points, 4 steps) on 4 vCPUs (AMD EPYC).", "r²SCAN single point with band energies (3 atoms, 1,440 k-points, bands at 414 k-points): 4 s on 4 vCPUs (AMD EPYC).", "The learned potential PET-MAD, first guess at the structure, which DFT may not use (3 atoms): 11 s on 4 vCPUs (AMD EPYC).", "r²SCAN single point, 5 runs (3 atoms): from 5 s (448 k-points, spin-polarised) to 27 s (3,600 k-points) on 4 vCPUs (Intel Xeon), summing to 51 s.", "r²SCAN single point (60 atoms, 180 k-points): 2.8 min on 16 vCPUs (Intel Xeon).", "r²SCAN relaxation, 3 runs (3 atoms): from 6 s (648 k-points, 4 steps) to 8 s (1,584 k-points, 6 steps) on 4 vCPUs (Intel Xeon), summing to 21 s.", "r²SCAN relaxation, 2 runs: 6 s (3 atoms, 9,196 k-points, 7 steps) and 86 s (60 atoms, 4×4×4 k-mesh, 4 steps) on 16 vCPUs (Intel Xeon).", "r²SCAN single point with band energies (3 atoms, 1,859 k-points, bands at 500 k-points): 8 s on 4 vCPUs (Intel Xeon).", "The learned potential PET-MAD, relaxations of the shaken end members, with the choice of their supercell (60 atoms): 24 s on 4 vCPUs (AMD EPYC).", "icet and the learned potential PET-MAD, search for a special quasirandom structure, and its relaxation to start DFT from (60 atoms): 27 s on 4 vCPUs (AMD EPYC).", "Together these used 83 vCPU-minutes.", "Its runs, timed or not, include those on its pure end members."]}}